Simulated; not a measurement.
{"material": "Zr₅Ge₃ on AlGaN₂(0001)", "family": "contacts to nitride semiconductors", "design": {"semiconductor": "AlGaN2", "face": "(0001)", "contact": "Zr5Ge3"}, "name": "Zr₅Ge₃ on AlGaN₂(0001)", "semiconductor": "AlGaN2", "semiconductor_face": "(0001)", "contact": "Zr5Ge3", "contact_structure": "Mn₅Si₃ type", "contact_space_group": "P6_3/mcm", "spin": "none, so any magnetic order is left out", "terminating_element": null, "segregated_element": null, "method": "Periodic cells of alternating semiconductor and contact, each with two interfaces and its own orientation of the contact, which takes the strain. The learned potential PET-MAD chose each cell's endings and arrangement. Our DFT code then relaxed all but the semiconductor's middle in r²SCAN (PAW, 480 eV). A barrier joins r²SCAN's Fermi level to the bulk's HSE06 band edges through the electrostatic potential in that middle, with spin–orbit coupling in the valence edge. It is the named face's, and the interface energy is the mean of that face's and the opposite one's. The interface energy is against the bulk semiconductor and the strained contact, whose strain energy is the learned potential's, at the chemical potentials given, which are in the middle of any range that is left free, and against the pure element for any added atoms. That with no reservoir has each cell at the potentials that favour it least, of those that the two crystals allow with the difference between the two mixed elements held as given. A relaxation has settled once its forces are under 0.12 eV/Å and the next step promises under 0.03 eV, or once they are under 0.35 eV/Å and two steps have gained under 0.03 eV.", "check_against_measurements": {"summary": "This method failed its comparison with measurements on such contacts. Against published electron barriers of 13 contacts on GaN and AlN, it was 1.16 eV off (root mean square), though studies of n-type and p-type layers differ by more than that among themselves. Within one study, the difference between two contacts was 1.00 eV off, which is worse than the 0.42 eV of predicting none. AlGaN₂, BN, most compounds and interface energies are unchecked. That comparison came before the search was made to favour stoichiometric faces, and a rerun of most of its cases was still worse than predicting none. The calculated gaps of GaN and AlN are 3.15 and 5.61 eV, against a measured 3.43 (Liu et al., MRS Proceedings) and 6.02 (Physical Review B 82, 075208, 2010). So these values are this method's, and aren't known to be a real contact's.", "properties": {}}, "notes": ["with one cell, the barrier is that of the arrangement found, and another search could give a different one", "across this face the ordered alloy is a stack of pure planes, and each face is tried with only three of its four endings, so which parent compound's layer the contact meets, and a surplus of up to a plane, needn't be a preference", "on this polar face the barrier is rough, as the potential's slope in the semiconductor's middle is followed in a straight line to the face", "every interface is clean and at 0 K; the search lets the outer 3 to 4 Å of each crystal mix, which for a reactive metal can take up most or all of the contact, as that may be only 11 Å thick", "the search is short and can miss the lowest arrangement, and the barriers have no image lowering or band bending", "the k-mesh is shifted to leave out the zone's centre, so states at a band's very edge aren't sampled; a negative barrier means that the Fermi level lies in the band, and its size is rough", "VASP supplied the band edges' small steps from the k-mesh to the true extrema, and the spin–orbit shift", "the two mixed elements' chemical potentials differ as the energies of formation of AlN and GaN do, or as nearly as the contact allows", "in choosing the cells, any more or less N than a stoichiometric face has was priced at whichever end of the semiconductor's range of chemical potentials favours it least", "AlGaN₂ is an ordered crystal, which stands for the alloy with equal parts", "the search could add or remove outer atoms, so the element that meets the contact needn't be the one that usually ends this face"], "electron_barrier_eV": 1.59, "hole_barrier_eV": 2.6, "hse06_band_gap_eV": 4.18, "interface_energy_J_per_m2": 1.04, "interface_energy_with_no_reservoir_J_per_m2": 1.31, "values_are": "means over the cells", "cells_without_a_result": 0, "barrier_standard_error_eV": 0.27, "barrier_standard_error_is": "from the 0.27 eV by which such a contact's cells usually scatter", "chemical_potentials_against_the_elements_eV": {"Al": -2.6, "Ga": -0.65, "N": -0.65, "Zr": -0.71, "Ge": -1.18}, "cells": [{"contact_face": "(0001)", "contact_strains_percent": [3.0, 3.0], "area_angstrom2": 60.0, "formula": "Al28Ga34Ge18N64Zr29", "electron_barrier_eV": 1.59, "hole_barrier_eV": 2.6, "interface_energy_J_per_m2": 1.04, "rough_electron_barrier_at_the_opposite_face_eV": 1.71, "k_mesh": [4, 4, 1], "largest_force_eV_per_angstrom": 0.089, "relaxation_settled": true, "thickest_mixed_layer_angstrom": 1.4, "contact_atoms": 47, "contact_atoms_over_3.6_angstrom_from_the_semiconductors": 27, "structure_from_the_learned_potential": {"lattice_angstrom": [[-1.573, 8.172, 0.0], [-6.291, -5.448, 0.0], [1.033, 1.392, 39.225]], "species": ["Zr", "Zr", "Zr", "Ge", "Ge", "Ge", "N", "Zr", "Zr", "Zr", "Zr", "Zr", "Ge", "Ge", "Ge", "N", "N", "N", "N", "N", "N", "N", "Ga", "Ga", "Ga", "Ga", "Ga", "Ga", "Ga", "N", "N", "N", "N", "N", "N", "N", "Al", "Al", "Al", "Al", "Al", "Al", "Al", "N", "N", "N", "N", "N", "N", "N", "Ga", "Ga", "Ga", "Ga", "Ga", "Ga", "Ga", "N", "N", "N", "N", "N", "N", "N", "Al", "Al", "Al", "Al", "Al", "Al", "Al", "N", "N", "N", "N", "N", "N", "N", "Ga", "Ga", "Ga", "Ga", "Ga", "Ga", "Ga", "N", "N", "N", "N", "N", "N", "N", "Al", "Al", "Al", "Al", "Al", "Al", "Al", "N", "N", "N", "N", "N", "N", "N", "Ga", "Ga", "Ga", "Ga", "Ga", "Ga", "Ga", "Al", "N", "N", "N", "N", "N", "N", "N", "Al", "Al", "Al", "Al", "Al", "Al", "N", "N", "Ga", "N", "N", "N", "N", "Ga", "Ga", "Ga", "Ga", "Ga", "N", "Zr", "Ge", "Ge", "Ge", "Zr", "Zr", "Zr", "Zr", "Zr", "Ge", "Ge", "Ge", "Zr", "Zr", "Zr", "Zr", "Zr", "Ge", "Ge", "Ge", "Zr", "Zr", "Zr", "Zr", "Zr", "Ge", "Ge", "Ge", "Zr", "Zr", "Zr", "Zr", "Zr"], "cartesian_positions_angstrom": [[-5.952, -3.749, -15.268], [-1.84, 4.3, -15.266], [-4.786, -0.562, -15.266], [-4.74, 5.228, -15.224], [-6.873, 1.444, -15.22], [-2.537, 1.49, -15.218], [-6.293, -1.821, -13.946], [-1.574, -0.91, -13.857], [-4.715, 2.722, -13.105], [-4.513, -2.518, -12.641], [-6.576, 0.071, -12.637], [-1.494, 2.44, -12.637], [-3.586, 0.274, -12.438], [-7.403, 2.956, -12.434], [-3.162, 4.929, -12.431], [-4.72, 2.722, -10.627], [-1.552, 2.7, -10.524], [-4.709, -2.694, -10.526], [-6.323, -0.009, -10.524], [-3.192, 0.01, -10.495], [-6.258, -5.414, -10.493], [-3.132, 5.4, -10.49], [-1.573, -0.909, -9.928], [-3.183, 1.842, -9.865], [-4.725, 4.494, -9.864], [-6.25, 1.833, -9.862], [-6.266, -3.62, -9.812], [-4.741, -0.895, -9.811], [-1.574, 4.511, -9.809], [-1.572, -0.909, -7.944], [-3.147, 1.822, -7.908], [-6.284, 1.813, -7.907], [-4.723, 4.534, -7.908], [-6.287, -3.628, -7.884], [-4.724, -0.908, -7.884], [-1.57, 4.533, -7.882], [-3.152, 5.453, -7.327], [-1.574, 8.164, -7.327], [-3.137, 0.002, -7.326], [-4.718, 2.723, -7.307], [-1.576, 2.719, -7.302], [-4.713, -2.726, -7.302], [-6.292, 0.004, -7.302], [-4.717, -2.724, -5.424], [-6.293, 0.002, -5.424], [-3.144, 0.0, -5.44], [-4.719, 2.724, -5.427], [-0.003, -0.002, -5.44], [-1.575, 2.723, -5.424], [-3.148, 5.451, -5.44], [-6.291, -3.634, -4.755], [-1.576, 4.542, -4.756], [-4.716, -0.906, -4.755], [-6.294, 1.819, -4.754], [-1.574, -0.907, -4.757], [-3.147, 1.814, -4.754], [-4.716, 4.542, -4.754], [-6.291, -3.632, -2.798], [-1.573, 4.54, -2.798], [-4.718, -0.908, -2.798], [-6.291, 1.816, -2.798], [-1.573, -0.908, -2.798], [-3.145, 1.816, -2.798], [-4.718, 4.54, -2.798], [-4.718, -2.724, -2.226], [-6.291, 0.0, -2.226], [-3.145, 0.0, -2.226], [-4.718, 2.724, -2.226], [0.0, 0.0, -2.226], [-1.573, 2.724, -2.226], [-3.145, 5.448, -2.226], [-4.718, -2.724, -0.334], [-6.291, 0.0, -0.334], [-3.145, 0.0, -0.334], [-4.718, 2.724, -0.334], [0.0, 0.0, -0.334], [-1.573, 2.724, -0.334], [-3.145, 5.448, -0.334], [-6.291, -3.632, 0.334], [-1.573, 4.54, 0.334], [-4.718, -0.908, 0.334], [-6.291, 1.816, 0.334], [-1.573, -0.908, 0.334], [-3.145, 1.816, 0.334], [-4.718, 4.54, 0.334], [-6.291, -3.632, 2.3], [-1.573, 4.54, 2.3], [-4.718, -0.908, 2.3], [-6.291, 1.816, 2.3], [-1.573, -0.908, 2.3], [-3.145, 1.816, 2.3], [-4.718, 4.54, 2.3], [-4.718, -2.724, 2.872], [-6.291, 0.0, 2.872], [-3.145, 0.0, 2.872], [-4.718, 2.724, 2.872], [0.0, 0.0, 2.872], [-1.573, 2.724, 2.872], [-3.145, 5.448, 2.872], [-4.718, -2.721, 4.801], [-6.294, 0.008, 4.775], [-3.141, -0.001, 4.776], [-4.724, 2.719, 4.78], [-0.007, -0.006, 4.774], [-1.576, 2.727, 4.778], [-3.138, 5.453, 4.778], [-6.307, -3.647, 5.393], [-1.567, 4.543, 5.427], [-4.721, -0.881, 5.398], [-6.303, 1.819, 5.435], [-1.574, -0.907, 5.442], [-3.146, 1.812, 5.422], [-4.695, 4.533, 5.389], [-4.712, -2.721, 7.685], [-6.277, -3.642, 7.407], [-4.708, 4.547, 7.407], [-3.144, 1.807, 7.393], [-6.309, 1.819, 7.414], [-4.727, -0.904, 7.416], [-1.574, -0.902, 7.428], [-1.566, 4.538, 7.4], [-1.567, 2.718, 7.936], [-4.722, 2.715, 7.93], [-3.128, 5.452, 7.968], [-6.3, 0.007, 7.986], [-3.153, -0.002, 7.986], [-0.007, 0.003, 8.012], [-1.535, 2.701, 9.805], [-4.738, 2.708, 9.796], [-1.511, 4.474, 10.552], [-3.092, 5.447, 9.864], [-6.294, 0.018, 9.889], [-0.025, 0.03, 9.942], [-3.175, -0.036, 9.882], [-3.119, 1.806, 10.537], [-6.301, 1.838, 10.582], [-1.598, -0.907, 10.586], [-6.423, -3.663, 10.76], [-4.754, -0.693, 10.855], [-4.734, -2.705, 10.772], [-4.538, 4.418, 10.951], [-1.477, 2.929, 12.985], [-5.876, 2.698, 13.051], [-2.13, -1.562, 13.041], [-7.004, 0.163, 13.147], [-4.927, -2.437, 13.064], [-3.667, 0.853, 13.144], [-3.731, 4.111, 14.223], [-0.538, 0.501, 14.151], [-2.015, 6.078, 15.703], [-4.651, -3.593, 15.7], [-2.809, 1.692, 15.717], [-3.235, -1.113, 15.741], [-6.88, -1.814, 15.735], [-5.673, 1.667, 15.757], [-3.682, 4.124, 17.091], [-0.535, 0.473, 17.075], [-2.224, -1.473, 18.487], [-1.39, 2.924, 18.492], [-5.857, 2.722, 18.495], [-3.643, 0.973, 18.48], [-4.854, -2.516, 18.478], [-7.265, 0.267, 18.494], [-3.682, 4.116, 19.888], [-0.536, 0.484, 19.873], [-1.992, 6.057, 21.262], [-4.638, -3.564, 21.257], [-2.846, 1.679, 21.261], [-3.23, -1.126, 21.26], [-6.878, -1.828, 21.263], [-5.662, 1.681, 21.266], [-3.685, 4.116, 22.738], [-0.537, 0.483, 22.61]]}, "structure_relaxed_in_r2scan": {"lattice_angstrom": [[-1.573, 8.172, 0.0], [-6.291, -5.448, 0.0], [1.08, 1.294, 39.184]], "species": ["Zr", "Zr", "Zr", "Ge", "Ge", "Ge", "N", "Zr", "Zr", "Zr", "Zr", "Zr", "Ge", "Ge", "Ge", "N", "N", "N", "N", "N", "N", "N", "Ga", "Ga", "Ga", "Ga", "Ga", "Ga", "Ga", "N", "N", "N", "N", "N", "N", "N", "Al", "Al", "Al", "Al", "Al", "Al", "Al", "N", "N", "N", "N", "N", "N", "N", "Ga", "Ga", "Ga", "Ga", "Ga", "Ga", "Ga", "N", "N", "N", "N", "N", "N", "N", "Al", "Al", "Al", "Al", "Al", "Al", "Al", "N", "N", "N", "N", "N", "N", "N", "Ga", "Ga", "Ga", "Ga", "Ga", "Ga", "Ga", "N", "N", "N", "N", "N", "N", "N", "Al", "Al", "Al", "Al", "Al", "Al", "Al", "N", "N", "N", "N", "N", "N", "N", "Ga", "Ga", "Ga", "Ga", "Ga", "Ga", "Ga", "Al", "N", "N", "N", "N", "N", "N", "N", "Al", "Al", "Al", "Al", "Al", "Al", "N", "N", "Ga", "N", "N", "N", "N", "Ga", "Ga", "Ga", "Ga", "Ga", "N", "Zr", "Ge", "Ge", "Ge", "Zr", "Zr", "Zr", "Zr", "Zr", "Ge", "Ge", "Ge", "Zr", "Zr", "Zr", "Zr", "Zr", "Ge", "Ge", "Ge", "Zr", "Zr", "Zr", "Zr", "Zr", "Ge", "Ge", "Ge", "Zr", "Zr", "Zr", "Zr", "Zr"], "cartesian_positions_angstrom": [[-5.932, -3.821, -15.214], [-1.858, 4.309, -15.23], [-4.738, -0.514, -15.211], [-4.735, 5.229, -15.221], [-6.862, 1.435, -15.211], [-2.525, 1.506, -15.208], [-6.285, -1.82, -13.83], [-1.573, -0.92, -13.885], [-4.707, 2.726, -13.227], [-4.469, -2.523, -12.641], [-6.627, 0.109, -12.638], [-1.506, 2.374, -12.628], [-3.524, 0.318, -12.46], [-7.386, 2.882, -12.465], [-3.229, 4.954, -12.457], [-4.716, 2.723, -10.562], [-1.551, 2.701, -10.513], [-4.708, -2.699, -10.515], [-6.319, -0.012, -10.52], [-3.196, 0.01, -10.476], [-6.253, -5.412, -10.478], [-3.13, 5.395, -10.473], [-1.572, -0.91, -9.964], [-3.183, 1.845, -9.862], [-4.726, 4.49, -9.861], [-6.243, 1.83, -9.866], [-6.262, -3.622, -9.817], [-4.741, -0.897, -9.819], [-1.574, 4.509, -9.815], [-1.572, -0.909, -7.945], [-3.142, 1.822, -7.884], [-6.285, 1.809, -7.886], [-4.725, 4.538, -7.883], [-6.286, -3.626, -7.868], [-4.726, -0.91, -7.869], [-1.567, 4.532, -7.867], [-3.15, 5.455, -7.336], [-1.576, 8.162, -7.337], [-3.135, -0.001, -7.337], [-4.718, 2.723, -7.313], [-1.574, 2.719, -7.302], [-4.713, -2.725, -7.302], [-6.292, 0.003, -7.302], [-4.717, -2.725, -5.411], [-6.29, 0.0, -5.412], [-3.142, -0.003, -5.433], [-4.718, 2.723, -5.417], [-0.002, -0.003, -5.433], [-1.573, 2.722, -5.411], [-3.145, 5.451, -5.433], [-6.29, -3.636, -4.762], [-1.575, 4.541, -4.762], [-4.714, -0.907, -4.762], [-6.293, 1.818, -4.762], [-1.572, -0.909, -4.764], [-3.146, 1.811, -4.762], [-4.714, 4.54, -4.762], [-6.291, -3.632, -2.798], [-1.573, 4.54, -2.798], [-4.718, -0.908, -2.798], [-6.291, 1.816, -2.798], [-1.573, -0.908, -2.798], [-3.145, 1.816, -2.798], [-4.718, 4.54, -2.798], [-4.718, -2.724, -2.226], [-6.291, 0.0, -2.226], [-3.145, 0.0, -2.226], [-4.718, 2.724, -2.226], [0.0, 0.0, -2.226], [-1.573, 2.724, -2.226], [-3.145, 5.448, -2.226], [-4.718, -2.724, -0.334], [-6.291, 0.0, -0.334], [-3.145, 0.0, -0.334], [-4.718, 2.724, -0.334], [0.0, 0.0, -0.334], [-1.573, 2.724, -0.334], [-3.145, 5.448, -0.334], [-6.291, -3.632, 0.334], [-1.573, 4.54, 0.334], [-4.718, -0.908, 0.334], [-6.291, 1.816, 0.334], [-1.573, -0.908, 0.334], [-3.145, 1.816, 0.334], [-4.718, 4.54, 0.334], [-6.291, -3.632, 2.3], [-1.573, 4.54, 2.3], [-4.718, -0.908, 2.3], [-6.291, 1.816, 2.3], [-1.573, -0.908, 2.3], [-3.145, 1.816, 2.3], [-4.718, 4.54, 2.3], [-4.718, -2.724, 2.872], [-6.291, 0.0, 2.872], [-3.145, 0.0, 2.872], [-4.718, 2.724, 2.872], [0.0, 0.0, 2.872], [-1.573, 2.724, 2.872], [-3.145, 5.448, 2.872], [-4.727, -2.715, 4.763], [-6.291, 0.01, 4.764], [-3.157, 0.002, 4.764], [-4.728, 2.741, 4.768], [-0.008, 0.016, 4.764], [-1.569, 2.727, 4.765], [-3.155, 5.46, 4.766], [-6.285, -3.621, 5.45], [-1.578, 4.549, 5.413], [-4.727, -0.908, 5.442], [-6.306, 1.828, 5.426], [-1.578, -0.89, 5.43], [-3.152, 1.822, 5.412], [-4.734, 4.561, 5.437], [-4.731, -2.693, 8.065], [-6.281, -3.607, 7.424], [-4.743, 4.577, 7.41], [-3.16, 1.829, 7.359], [-6.321, 1.839, 7.382], [-4.737, -0.905, 7.41], [-1.582, -0.875, 7.389], [-1.582, 4.559, 7.36], [-1.589, 2.745, 7.936], [-4.734, 2.737, 7.915], [-3.142, 5.476, 7.929], [-6.309, 0.022, 7.957], [-3.169, 0.019, 7.965], [-0.019, 0.028, 8.004], [-1.597, 2.755, 9.794], [-4.743, 2.711, 9.774], [-1.525, 4.531, 10.588], [-3.097, 5.489, 9.803], [-6.3, 0.042, 9.83], [-0.037, 0.045, 9.924], [-3.175, -0.002, 9.84], [-3.131, 1.824, 10.561], [-6.31, 1.831, 10.573], [-1.616, -0.874, 10.574], [-6.399, -3.594, 10.65], [-4.766, -0.754, 10.75], [-4.721, -2.697, 10.086], [-4.574, 4.481, 10.78], [-1.356, 2.748, 13.016], [-5.823, 2.631, 12.969], [-2.113, -1.652, 12.973], [-6.984, 0.068, 13.11], [-4.863, -2.52, 13.068], [-3.568, 0.798, 13.101], [-3.628, 3.988, 14.117], [-0.459, 0.347, 14.114], [-1.962, 5.976, 15.708], [-4.578, -3.698, 15.67], [-2.752, 1.588, 15.705], [-3.201, -1.208, 15.655], [-6.819, -1.943, 15.665], [-5.61, 1.56, 15.676], [-3.626, 4.012, 17.036], [-0.47, 0.394, 17.047], [-2.147, -1.583, 18.434], [-1.334, 2.834, 18.456], [-5.799, 2.625, 18.446], [-3.575, 0.878, 18.435], [-4.792, -2.622, 18.426], [-7.177, 0.163, 18.455], [-3.629, 4.013, 19.833], [-0.483, 0.398, 19.835], [-1.955, 5.973, 21.219], [-4.584, -3.645, 21.208], [-2.8, 1.58, 21.214], [-3.199, -1.207, 21.23], [-6.831, -1.923, 21.248], [-5.611, 1.598, 21.234], [-3.634, 4.016, 22.671], [-0.473, 0.407, 22.556]]}}], "notes_on_the_results": {"notes": ["the search could add or remove atoms at the chemical potentials given, as if from a reservoir, and the interface energy includes what that gained; had the two crystals been their only source, with pure elements left over or the alloy's proportions shifted, the same cells would give 1.31 J/m², or less if those elements reacted in turn"]}, "run_times": ["structure search with the learned potential PET-MAD (173 atoms): 668 s on 16 vCPUs (Intel Xeon).", "r²SCAN relaxation in our DFT code (173 atoms): 358 s on 16 vCPUs (Intel Xeon).", "r²SCAN single point in our DFT code (173 atoms): 1,089 s on 16 vCPUs (Intel Xeon)."]}